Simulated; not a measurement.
{"fragment": "AlHCl", "formula": "AlHCl", "face": "Cu(111)", "about": "Part of a network of reactions for the thermal atomic layer deposition of Cu on itself. The slab was cut from the crystal at rev-vdW-DF2's lattice (a = 3.608 Å), and is 6.2 Å thick, with its lowest 50% of atoms held. In rev-vdW-DF2's tests of this slab with Cl, CO and an adatom, a finer k-mesh than the energies' moved an energy of adsorption by up to 0.02 eV (1.4%), a wider cell (where the site was the same) by 0.03 eV (2.2%), and more held layers by 0.04 eV (3.0%), where the percentages are of those energies' mean size.", "method": "Plane-wave PAW DFT. rev-vdW-DF2 made the structures and vibrations, from starts that learned potentials proposed, and r²SCAN+rVV10, optB88-vdW and RPBE are single points on those structures. optB88-vdW is close kin to rev-vdW-DF2, so their agreement shows little, and RPBE has no dispersion, so it binds large fragments too weakly. A star marks what is adsorbed. Each fragment is alone in its cell on a clean face, where a film that grows is crowded and rough. Energies are electronic, with no zero-point energy unless they say so. The slab is Cu64, with its lowest 32 atoms held, in a cell of 0.90 nm² by 22.5 Å, with a dipole correction. Its k-mesh is 2×2 shifted for structures and 4×4 shifted for energies, which are extrapolated from a Gaussian smearing of 0.2 eV. Each energy had a search for lower electronic states. rev-vdW-DF2's also tested for a magnet, and the other methods have spin only where it found one. Free molecules and solids were relaxed in rev-vdW-DF2 too, in cells and meshes of their own, and each method has one cutoff for them and the slab. Atoms count as bonded within 1.22 times the sum of their covalent radii plus 0.1 Å, and hollows of different stacking aren't told apart. Wavenumbers are with the slab held still, so by the reduced mass the stretch of a bond to one of its atoms is too low, by up to about half where that atom is much the lighter.", "search": "The learned potential PET-MAD relaxed 40 starts, which were made by docking it at random sites. It then tried 16 changes to the lowest. Another learned potential relaxed 96 more starts. DFT relaxed 5 of the proposed structures.", "known_errors": ["Against 9 binding energies of H, O and small molecules on Ru, Rh and Ir, derived from measurements, the mean absolute error was 0.33 eV (29% of the mean size) in rev-vdW-DF2, 0.49 (43%) in r²SCAN+rVV10, 0.33 (29%) in optB88-vdW and 0.29 (25%) in RPBE. In rev-vdW-DF2, all of them were too strong. RPBE's error is mostly that of NH₃ and two alkanes, which it binds too weakly or not at all. In rev-vdW-DF2, 7 differences between them of over 0.2 eV (0.61 on average) were 25% off, and 100% had the right sign. So rev-vdW-DF2 missed our pass mark (0.2 eV and 25%, with differences under 50% off and 85% right in sign). Trends between faces are barely tested. No measured case had a halogen, a precursor or a large ligand, or was on Mo or a compound.", "In all 26 whole reactions that were checked against tabulated enthalpies (of metal halides, carbonyls and RuO₄), all four methods put the way from the gaseous precursor to the film too far uphill, by a mean 1.6 to 1.9 eV a molecule (47% to 57% of the mean size). Their spread doesn't show this error, and how it's shared among the steps is unknown.", "A random 75 early fragments were searched again, about three times as hard and from another seed. In rev-vdW-DF2 that found a state over 0.1 eV lower (3% of a mean formation energy) in 6 of them, by at most 0.8 eV. The larger ones among them had had about 50 to 65 starts on PET-MAD, where later ones have 112."], "first_starts_that_became_something_else_on_PET-MAD": {"AlCl* + H*": 19}, "formation_energy_eV": {"reaction": "Al(solid) + HCl(g) → AlHCl*", "rev-vdW-DF2": -1.7, "r²SCAN+rVV10": -1.97, "optB88-vdW": -1.83, "RPBE": -1.25, "range": "0.72 eV, 43% of their mean size (0.27 eV without RPBE)", "signs": "agree"}, "in_rev-vdW-DF2": {"bonded": "Al to 3 Cu; H to 1 Cu", "bonds_to_the_slab_Å": {"Al1–Cu(s)": [2.41, 2.42, 2.44], "H3–Cu(s)": [1.62]}, "own_bonds_Å": {"Al1–Cl2": 2.1, "Al1–H3": 1.81}, "bader_charge_e": 0.55, "bader_charges_e": {"Al1": 1.85, "Cl2": -0.8, "H3": -0.51}, "work_function_eV": {"clean": 5.02, "with_it": 5.34}, "d_band_centre_of_the_bonded_atoms_when_clean_eV": -2.44, "largest_move_of_a_slab_atom_Å": 0.1, "wavenumbers_cm-1": "38 48 119 152 190 284 553 940 1387", "poses_and_their_eV_above_it_on_the_structures_mesh": [["Al to 3 Cu; H to 1 Cu", 0.0], ["Al to 3 Cu; Cl to 1 Cu", 0.22], ["Al to 3 Cu; Cl to 1 Cu", 0.23]], "structure_Å": "Al1 0.00 0.00 1.90; Cl2 0.05 0.40 3.96; H3 -0.08 -1.79 1.69; Cu(s) -1.33 0.74 -0.01; Cu(s) -0.04 -1.58 0.08; Cu(s) 1.26 0.75 -0.03"}, "run_times": ["a search for a fragment's poses with the learned potential PET-MAD (67 atoms): 190 s on 16 vCPUs (AMD EPYC).", "relaxations with a learned potential, and not DFT (67 atoms): 17 s on one shared H100.", "rev-vdW-DF2 relaxation of a slab, 6 runs (64 to 67 atoms): 33 to 150 s each on 16 vCPUs (AMD EPYC, Intel Xeon).", "rev-vdW-DF2 single point on a slab, with a search for lower electronic states, 3 runs (64 to 67 atoms): 61 to 339 s each on 16 vCPUs (AMD EPYC, Intel Xeon).", "r²SCAN+rVV10 single point on a slab, with a search for lower electronic states, 2 runs (64 to 67 atoms): 156 to 218 s each on 16 vCPUs (AMD EPYC).", "optB88-vdW single point on a slab, with a search for lower electronic states, 2 runs (64 to 67 atoms): 51 to 176 s each on 16 vCPUs (AMD EPYC, Intel Xeon).", "RPBE single point on a slab, with a search for lower electronic states, 2 runs (64 to 67 atoms): 42 to 45 s each on 16 vCPUs (AMD EPYC).", "rev-vdW-DF2 force constants of an adsorbate by finite differences in the DFT code (67 atoms): 196 s on 16 vCPUs (AMD EPYC)."]}